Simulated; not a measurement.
{"material": "amorphous Ga₂Si₂O₇ on GaN", "family": "amorphous insulators on GaN and silicon carbide", "design": {"channel": "GaN", "host": "Ga", "guest": "Si", "share": 0.5, "nitrogen": 0}, "what": "one periodic stack of amorphous Ga₂Si₂O₇ and GaN(0001), with two interfaces", "formula": "Ga142H18N120O86Si22", "method": "Quenched from the melt with the learned potential PET-MAD, and partly relaxed in r²SCAN with the channel's inner planes held. The barriers use this stack's line-up, HSE06 edges for the channel, and dielectric-dependent PBE0 edges for the vibrating glass. The channel is two mirrored halves, whose backs are capped with hydrogen and face each other across a gap.", "check_against_measurements": {"summary": "Barriers for holes were compared with 18 photoemission values from three groups, mostly of simple oxides on GaN. A change of insulator within one group's values was 0.63 eV off, against 1.03 eV for predicting no change, but among the metal oxides alone it was hardly better than predicting no change. Barriers for electrons failed the same check (1.6 eV off, no better than no change), and oxynitrides, the interface's own dipole and the other properties are unchecked.", "properties": {"barrier for holes": {"bar": "missed, with an error in a change of 0.63 eV, where 0.5 was allowed and predicting no change gives 1.03", "least_change_taken_as_resolved": "0.65 eV"}}, "failed": {"barrier for electrons": "an error in a change of 1.63 eV, against a bar of 0.50 and 1.60 for predicting no change"}}, "known_limit": "Against 12 measured cases on GaN and SiC, ten of this method's conduction edges were within about 0.8 eV, as often high as low. MgO's was about 3 eV too low, and that of an oxide of Al and Ti 1.5 eV too high. So a change in the barrier for electrons between insulators was no better than predicting none.", "caveats": ["By our own rule, a cell is partly crystallised if its cations' strongest Bragg peak is over half a perfect crystal's. Glassy ones have 0.15 to 0.4 of it, and some lie between.", "The hybrid's gaps of these glasses can miss those of real films by about 2 eV either way. Silica's is 9.9 eV against a measured 8.9 (Afanas'ev and Stesmans, 2000), and MgO's barriers on GaN are 2.3 eV for holes and 0.1 for electrons, against a measured 1.2 and 2.8 (Supardan and colleagues, 2019)."], "against_photoemission": "This very pair wasn't compared. In the check's Ga₂O₃ on GaN, the insulator's conduction edge over the channel's valence edge is 0.38 eV below one group's measured value, and the barrier for holes is within 0.1 eV of one group's measured value. In the check's SiO₂ on GaN, the barrier for holes is within 0.1 eV of the median of 2 series of measurements (whose values span 1.2 eV). This design may miss by another amount.", "quench_ps": 13.8, "partly_crystallised": false, "strongest_bragg_peak_of_the_cations": 0.231, "barriers_ev": {"electrons": 2.784, "holes": 0.899}, "r2scan_gap_at_one_k_point_ev": 0.643, "largest_force_left_ev_angstrom": 0.081, "structure_from_learned_potential": {"lattice_angstrom": [[9.567, 5.524, 0.0], [-9.567, 5.524, 0.0], [0.0, 0.0, 47.896]], "sites_fractional": [["Ga", 0.9997, 0.5009, 0.5849], ["Ga", 0.1752, 0.8372, 0.5849], ["Ga", 0.0001, 0.9909, 0.5886], ["Ga", 0.1665, 0.3338, 0.5854], ["Ga", 0.3377, 0.6677, 0.5841], ["Ga", 0.3396, 0.1657, 0.5861], ["Ga", 0.5019, 0.5006, 0.5781], ["Ga", 0.6679, 0.8358, 0.5892], ["Ga", 0.5095, 0.9989, 0.5852], ["Ga", 0.6714, 0.3383, 0.5844], ["Ga", 0.8325, 0.6621, 0.5847], ["Ga", 0.832, 0.1662, 0.5838], ["N", 0.1688, 0.666, 0.5728], ["N", 0.3436, 0.0025, 0.5717], ["N", 0.1657, 0.1634, 0.5753], ["N", 0.3317, 0.495, 0.5714], ["N", 0.5044, 0.8309, 0.5717], ["N", 0.5021, 0.334, 0.5711], ["N", 0.668, 0.6691, 0.5721], ["N", 0.8384, 0.0005, 0.5739], ["N", 0.6694, 0.1711, 0.5714], ["N", 0.8365, 0.5011, 0.571], ["N", 0.0017, 0.83, 0.5726], ["N", 0.0017, 0.3333, 0.572], ["Ga", 0.1666, 0.6668, 0.5316], ["Ga", 0.3353, 0.0003, 0.5314], ["Ga", 0.1659, 0.1654, 0.5326], ["Ga", 0.3316, 0.4992, 0.5303], ["Ga", 0.5015, 0.8335, 0.5315], ["Ga", 0.5001, 0.3317, 0.5304], ["Ga", 0.6686, 0.6694, 0.531], ["Ga", 0.8342, 0.9994, 0.5324], ["Ga", 0.6666, 0.1669, 0.531], ["Ga", 0.8337, 0.5002, 0.5308], ["Ga", 0.0005, 0.8334, 0.5317], ["Ga", 0.9999, 0.3333, 0.5312], ["N", 0.0, 0.5, 0.5182], ["N", 0.1667, 0.8333, 0.5182], ["N", 0.0, 0.0, 0.5182], ["N", 0.1667, 0.3333, 0.5182], ["N", 0.3333, 0.6667, 0.5182], ["N", 0.3333, 0.1667, 0.5182], ["N", 0.5, 0.5, 0.5182], ["N", 0.6667, 0.8333, 0.5182], ["N", 0.5, 0.0, 0.5182], ["N", 0.6667, 0.3333, 0.5182], ["N", 0.8333, 0.6667, 0.5182], ["N", 0.8333, 0.1667, 0.5182], ["Ga", 0.0, 0.5, 0.4774], ["Ga", 0.1667, 0.8333, 0.4774], ["Ga", 0.0, 0.0, 0.4774], ["Ga", 0.1667, 0.3333, 0.4774], ["Ga", 0.3333, 0.6667, 0.4774], ["Ga", 0.3333, 0.1667, 0.4774], ["Ga", 0.5, 0.5, 0.4774], ["Ga", 0.6667, 0.8333, 0.4774], ["Ga", 0.5, 0.0, 0.4774], ["Ga", 0.6667, 0.3333, 0.4774], ["Ga", 0.8333, 0.6667, 0.4774], ["Ga", 0.8333, 0.1667, 0.4774], ["N", 0.1667, 0.6667, 0.464], ["N", 0.3333, 1.0, 0.464], ["N", 0.1667, 0.1667, 0.464], ["N", 0.3333, 0.5, 0.464], ["N", 0.5, 0.8333, 0.464], ["N", 0.5, 0.3333, 0.464], ["N", 0.6667, 0.6667, 0.464], ["N", 0.8333, 1.0, 0.464], ["N", 0.6667, 0.1667, 0.464], ["N", 0.8333, 0.5, 0.464], ["N", 0.0, 0.8333, 0.464], ["N", 1.0, 0.3333, 0.464], ["Ga", 0.1667, 0.6667, 0.4231], ["Ga", 0.3333, 1.0, 0.4231], ["Ga", 0.1667, 0.1667, 0.4231], ["Ga", 0.3333, 0.5, 0.4231], ["Ga", 0.5, 0.8333, 0.4231], ["Ga", 0.5, 0.3333, 0.4231], ["Ga", 0.6667, 0.6667, 0.4231], ["Ga", 0.8333, 1.0, 0.4231], ["Ga", 0.6667, 0.1667, 0.4231], ["Ga", 0.8333, 0.5, 0.4231], ["Ga", 0.0, 0.8333, 0.4231], ["Ga", 1.0, 0.3333, 0.4231], ["N", 0.0, 0.5, 0.4098], ["N", 0.1667, 0.8333, 0.4098], ["N", 0.0, 0.0, 0.4098], ["N", 0.1667, 0.3333, 0.4098], ["N", 0.3333, 0.6667, 0.4098], ["N", 0.3333, 0.1667, 0.4098], ["N", 0.5, 0.5, 0.4098], ["N", 0.6667, 0.8333, 0.4098], ["N", 0.5, 0.0, 0.4098], ["N", 0.6667, 0.3333, 0.4098], ["N", 0.8333, 0.6667, 0.4098], ["N", 0.8333, 0.1667, 0.4098], ["Ga", 0.0, 0.5, 0.3689], ["Ga", 0.1667, 0.8333, 0.3689], ["Ga", 0.0, 0.0, 0.3689], ["Ga", 0.1667, 0.3333, 0.3689], ["Ga", 0.3333, 0.6667, 0.3689], ["Ga", 0.3333, 0.1667, 0.3689], ["Ga", 0.5, 0.5, 0.3689], ["Ga", 0.6667, 0.8333, 0.3689], ["Ga", 0.5, 0.0, 0.3689], ["Ga", 0.6667, 0.3333, 0.3689], ["Ga", 0.8333, 0.6667, 0.3689], ["Ga", 0.8333, 0.1667, 0.3689], ["N", 0.1667, 0.6667, 0.3555], ["N", 0.3333, 1.0, 0.3555], ["N", 0.1667, 0.1667, 0.3555], ["N", 0.3333, 0.5, 0.3555], ["N", 0.5, 0.8333, 0.3555], ["N", 0.5, 0.3333, 0.3555], ["N", 0.6667, 0.6667, 0.3555], ["N", 0.8333, 1.0, 0.3555], ["N", 0.6667, 0.1667, 0.3555], ["N", 0.8333, 0.5, 0.3555], ["N", 0.0, 0.8333, 0.3555], ["N", 1.0, 0.3333, 0.3555], ["H", 0.3333, 1.0, 0.3342], ["H", 0.1667, 0.1667, 0.3342], ["H", 0.3333, 0.5, 0.3342], ["H", 0.5, 0.8333, 0.3342], ["H", 0.6667, 0.6667, 0.3342], ["H", 0.6667, 0.1667, 0.3342], ["H", 0.8333, 0.5, 0.3342], ["H", 0.0, 0.8333, 0.3342], ["H", 1.0, 0.3333, 0.3342], ["Ga", 0.9967, 0.4986, 0.0019], ["Ga", 0.161, 0.832, 0.0008], ["Ga", 0.9988, 0.9986, 0.9992], ["Ga", 0.1634, 0.3338, 0.9991], ["Ga", 0.3364, 0.6747, 0.9996], ["Ga", 0.3296, 0.1628, 0.9996], ["Ga", 0.4963, 0.4975, 0.9989], ["Ga", 0.6672, 0.8327, 0.0015], ["Ga", 0.5033, 0.0015, 0.0009], ["Ga", 0.6654, 0.3343, 0.0015], ["Ga", 0.8311, 0.6677, 0.9995], ["Ga", 0.8348, 0.1686, 0.9981], ["N", 0.1671, 0.6674, 0.013], ["N", 0.3317, 0.9977, 0.013], ["N", 0.1661, 0.1669, 0.0126], ["N", 0.3314, 0.5041, 0.0118], ["N", 0.5001, 0.8338, 0.0142], ["N", 0.4949, 0.33, 0.0131], ["N", 0.6618, 0.6622, 0.0135], ["N", 0.8345, 0.0017, 0.0129], ["N", 0.669, 0.1687, 0.0132], ["N", 0.8313, 0.5004, 0.0142], ["N", 0.9974, 0.8333, 0.014], ["N", 0.9984, 0.3338, 0.014], ["Ga", 0.1672, 0.6668, 0.0542], ["Ga", 0.3333, 0.9999, 0.054], ["Ga", 0.1666, 0.1666, 0.0537], ["Ga", 0.3331, 0.5006, 0.0534], ["Ga", 0.4999, 0.8331, 0.0546], ["Ga", 0.4991, 0.333, 0.054], ["Ga", 0.6661, 0.6655, 0.054], ["Ga", 0.8342, 0.001, 0.0538], ["Ga", 0.668, 0.1672, 0.054], ["Ga", 0.8331, 0.5005, 0.0545], ["Ga", 0.9993, 0.8333, 0.0543], ["Ga", 0.9996, 0.3328, 0.0542], ["N", 0.0, 0.5, 0.0676], ["N", 0.1667, 0.8333, 0.0676], ["N", 0.0, 0.0, 0.0676], ["N", 0.1667, 0.3333, 0.0676], ["N", 0.3333, 0.6667, 0.0676], ["N", 0.3333, 0.1667, 0.0676], ["N", 0.5, 0.5, 0.0676], ["N", 0.6667, 0.8333, 0.0676], ["N", 0.5, 0.0, 0.0676], ["N", 0.6667, 0.3333, 0.0676], ["N", 0.8333, 0.6667, 0.0676], ["N", 0.8333, 0.1667, 0.0676], ["Ga", 0.0, 0.5, 0.1084], ["Ga", 0.1667, 0.8333, 0.1084], ["Ga", 0.0, 0.0, 0.1084], ["Ga", 0.1667, 0.3333, 0.1084], ["Ga", 0.3333, 0.6667, 0.1084], ["Ga", 0.3333, 0.1667, 0.1084], ["Ga", 0.5, 0.5, 0.1084], ["Ga", 0.6667, 0.8333, 0.1084], ["Ga", 0.5, 0.0, 0.1084], ["Ga", 0.6667, 0.3333, 0.1084], ["Ga", 0.8333, 0.6667, 0.1084], ["Ga", 0.8333, 0.1667, 0.1084], ["N", 0.1667, 0.6667, 0.1218], ["N", 0.3333, 1.0, 0.1218], ["N", 0.1667, 0.1667, 0.1218], ["N", 0.3333, 0.5, 0.1218], ["N", 0.5, 0.8333, 0.1218], ["N", 0.5, 0.3333, 0.1218], ["N", 0.6667, 0.6667, 0.1218], ["N", 0.8333, 1.0, 0.1218], ["N", 0.6667, 0.1667, 0.1218], ["N", 0.8333, 0.5, 0.1218], ["N", 0.0, 0.8333, 0.1218], ["N", 1.0, 0.3333, 0.1218], ["Ga", 0.1667, 0.6667, 0.1627], ["Ga", 0.3333, 1.0, 0.1627], ["Ga", 0.1667, 0.1667, 0.1627], ["Ga", 0.3333, 0.5, 0.1627], ["Ga", 0.5, 0.8333, 0.1627], ["Ga", 0.5, 0.3333, 0.1627], ["Ga", 0.6667, 0.6667, 0.1627], ["Ga", 0.8333, 1.0, 0.1627], ["Ga", 0.6667, 0.1667, 0.1627], ["Ga", 0.8333, 0.5, 0.1627], ["Ga", 0.0, 0.8333, 0.1627], ["Ga", 1.0, 0.3333, 0.1627], ["N", 0.0, 0.5, 0.176], ["N", 0.1667, 0.8333, 0.176], ["N", 0.0, 0.0, 0.176], ["N", 0.1667, 0.3333, 0.176], ["N", 0.3333, 0.6667, 0.176], ["N", 0.3333, 0.1667, 0.176], ["N", 0.5, 0.5, 0.176], ["N", 0.6667, 0.8333, 0.176], ["N", 0.5, 0.0, 0.176], ["N", 0.6667, 0.3333, 0.176], ["N", 0.8333, 0.6667, 0.176], ["N", 0.8333, 0.1667, 0.176], ["Ga", 0.0, 0.5, 0.2169], ["Ga", 0.1667, 0.8333, 0.2169], ["Ga", 0.0, 0.0, 0.2169], ["Ga", 0.1667, 0.3333, 0.2169], ["Ga", 0.3333, 0.6667, 0.2169], ["Ga", 0.3333, 0.1667, 0.2169], ["Ga", 0.5, 0.5, 0.2169], ["Ga", 0.6667, 0.8333, 0.2169], ["Ga", 0.5, 0.0, 0.2169], ["Ga", 0.6667, 0.3333, 0.2169], ["Ga", 0.8333, 0.6667, 0.2169], ["Ga", 0.8333, 0.1667, 0.2169], ["N", 0.1667, 0.6667, 0.2303], ["N", 0.3333, 1.0, 0.2303], ["N", 0.1667, 0.1667, 0.2303], ["N", 0.3333, 0.5, 0.2303], ["N", 0.5, 0.8333, 0.2303], ["N", 0.5, 0.3333, 0.2303], ["N", 0.6667, 0.6667, 0.2303], ["N", 0.8333, 1.0, 0.2303], ["N", 0.6667, 0.1667, 0.2303], ["N", 0.8333, 0.5, 0.2303], ["N", 0.0, 0.8333, 0.2303], ["N", 1.0, 0.3333, 0.2303], ["H", 0.3333, 1.0, 0.2516], ["H", 0.1667, 0.1667, 0.2516], ["H", 0.3333, 0.5, 0.2516], ["H", 0.5, 0.8333, 0.2516], ["H", 0.6667, 0.6667, 0.2516], ["H", 0.6667, 0.1667, 0.2516], ["H", 0.8333, 0.5, 0.2516], ["H", 0.0, 0.8333, 0.2516], ["H", 1.0, 0.3333, 0.2516], ["O", 0.1258, 0.1416, 0.7766], ["Si", 0.69, 0.0857, 0.6441], ["Ga", 0.5074, 0.2221, 0.6434], ["O", 0.0271, 0.0937, 0.6769], ["Ga", 0.4273, 0.427, 0.7472], ["Ga", 0.1471, 0.6621, 0.9458], ["O", 0.7025, 0.1057, 0.7502], ["O", 0.0225, 0.9179, 0.832], ["O", 0.0135, 0.2075, 0.8228], ["Ga", 0.825, 0.511, 0.9483], ["Si", 0.3551, 0.9763, 0.7928], ["O", 0.1161, 0.6285, 0.9079], ["O", 0.0115, 0.143, 0.9217], ["O", 0.216, 0.8769, 0.6217], ["O", 0.5367, 0.2519, 0.8613], ["O", 0.9122, 0.1637, 0.7166], ["O", 0.3335, 0.7443, 0.8618], ["O", 0.7385, 0.6632, 0.6732], ["O", 0.6525, 0.8255, 0.9643], ["Si", 0.9795, 0.9899, 0.9298], ["Ga", 0.1155, 0.9137, 0.8718], ["O", 0.5956, 0.6395, 0.9242], ["Si", 0.4464, 0.5018, 0.9301], ["Ga", 0.0615, 0.6293, 0.6742], ["O", 0.5469, 0.8487, 0.9196], ["O", 0.1869, 0.5825, 0.6621], ["O", 0.9738, 0.473, 0.6233], ["O", 0.9876, 0.7409, 0.8795], ["Si", 0.6331, 0.9954, 0.7766], ["O", 0.4908, 0.5215, 0.8345], ["Si", 0.897, 0.7674, 0.8161], ["O", 0.5176, 0.5156, 0.7066], ["O", 0.285, 0.8586, 0.8173], ["O", 0.3337, 0.7278, 0.9581], ["Ga", 0.5131, 0.8341, 0.8742], ["O", 0.3794, 0.4968, 0.6596], ["Si", 0.4471, 0.8802, 0.9411], ["O", 0.0091, 0.3671, 0.9192], ["O", 0.8205, 0.8826, 0.9199], ["O", 0.2989, 0.0281, 0.8679], ["Ga", 0.8216, 0.7891, 0.6431], ["O", 0.2142, 0.0251, 0.6669], ["O", 0.1508, 0.0467, 0.7203], ["Si", 0.9686, 0.5952, 0.8906], ["Ga", 0.4981, 0.2822, 0.9427], ["O", 0.4201, 0.1295, 0.8067], ["O", 0.5967, 0.994, 0.6182], ["Ga", 0.0826, 0.0867, 0.8133], ["O", 0.9604, 0.2795, 0.7672], ["O", 0.77, 0.0458, 0.6678], ["O", 0.5809, 0.0165, 0.8721], ["O", 0.2348, 0.2037, 0.8363], ["O", 0.145, 0.5891, 0.8234], ["O", 0.9479, 0.6554, 0.8199], ["O", 0.3563, 0.9283, 0.9207], ["Si", 0.6944, 0.6269, 0.7067], ["Si", 0.8517, 0.2245, 0.7405], ["O", 0.8255, 0.6614, 0.962], ["Si", 0.0026, 0.2579, 0.9422], ["O", 0.9577, 0.5039, 0.8635], ["O", 0.8305, 0.5048, 0.9102], ["O", 0.4579, 0.3773, 0.9132], ["O", 0.4145, 0.261, 0.7471], ["Ga", 0.8768, 0.234, 0.8071], ["Ga", 0.2314, 0.977, 0.9391], ["O", 0.029, 0.6042, 0.7112], ["O", 0.8787, 0.7992, 0.7838], ["O", 0.8562, 0.4734, 0.6738], ["Ga", 0.717, 0.7528, 0.7649], ["Si", 0.4296, 0.4137, 0.6801], ["O", 0.8837, 0.3946, 0.8136], ["O", 0.8067, 0.6371, 0.6228], ["O", 0.367, 0.6481, 0.6203], ["Ga", 0.3828, 0.1749, 0.8398], ["O", 0.1406, 0.3275, 0.9619], ["Si", 0.2985, 0.7273, 0.8288], ["O", 0.4736, 0.9592, 0.7767], ["Ga", 0.148, 0.3206, 0.7697], ["Ga", 0.606, 0.3856, 0.8889], ["O", 0.9917, 0.5213, 0.9631], ["Ga", 0.1957, 0.3515, 0.8359], ["Si", 0.2771, 0.5378, 0.6437], ["O", 0.3568, 0.1802, 0.6232], ["O", 0.5452, 0.384, 0.6644], ["Si", 0.9191, 0.1476, 0.6838], ["O", 0.5247, 0.0016, 0.9633], ["O", 0.3388, 0.1411, 0.9595], ["O", 0.8345, 0.3453, 0.7251], ["O", 0.4171, 0.7197, 0.8107], ["O", 0.6048, 0.1485, 0.6596], ["O", 0.7513, 0.5264, 0.718], ["O", 0.2576, 0.4219, 0.8002], ["Ga", 0.4415, 0.5752, 0.8026], ["O", 0.2582, 0.4108, 0.7408], ["O", 0.7357, 0.7542, 0.7264], ["Si", 0.1716, 0.107, 0.6902], ["O", 0.5441, 0.5745, 0.7711], ["O", 0.6444, 0.8613, 0.7701], ["O", 0.7495, 0.722, 0.8302], ["O", 0.1481, 0.3815, 0.6257], ["O", 0.4541, 0.4454, 0.9617], ["O", 0.6656, 0.3516, 0.6222], ["Si", 0.663, 0.8007, 0.9321], ["Si", 0.6262, 0.6311, 0.8529], ["O", 0.1515, 0.8205, 0.9613], ["O", 0.7188, 0.0747, 0.8042], ["O", 0.2367, 0.9566, 0.7708], ["O", 0.6064, 0.7441, 0.8703], ["O", 0.8459, 0.2001, 0.6238], ["O", 0.0208, 0.9829, 0.9617], ["O", 0.2962, 0.2693, 0.6876], ["O", 0.9774, 0.3028, 0.669], ["O", 0.1016, 0.9694, 0.9123], ["O", 0.208, 0.4383, 0.8666], ["O", 0.6653, 0.3554, 0.9627], ["Ga", 0.1673, 0.4722, 0.8998], ["O", 0.7127, 0.8386, 0.6253], ["Si", 0.9822, 0.5358, 0.8299], ["Si", 0.9852, 0.3462, 0.6369], ["Ga", 0.7381, 0.4967, 0.6499], ["O", 0.0053, 0.9343, 0.6277], ["O", 0.6812, 0.5489, 0.8717], ["Si", 0.867, 0.485, 0.7096], ["Si", 0.1261, 0.9058, 0.6442], ["Ga", 0.2466, 0.1048, 0.7535], ["O", 0.8603, 0.1835, 0.9605], ["Ga", 0.4815, 0.0875, 0.8856], ["O", 0.0269, 0.7613, 0.6604], ["O", 0.3225, 0.5269, 0.9214], ["O", 0.5669, 0.2272, 0.9128]]}, "structure_after_r2scan": {"lattice_angstrom": [[9.567, 5.524, 0.0], [-9.567, 5.524, 0.0], [0.0, 0.0, 47.896]], "sites_fractional": [["Ga", 0.9996, 0.501, 0.5855], ["Ga", 0.1742, 0.8372, 0.5854], ["Ga", 0.9993, 0.9903, 0.5892], ["Ga", 0.1658, 0.3336, 0.5862], ["Ga", 0.337, 0.668, 0.5847], ["Ga", 0.3396, 0.1654, 0.5869], ["Ga", 0.5019, 0.4998, 0.579], ["Ga", 0.6672, 0.8339, 0.5889], ["Ga", 0.5088, 0.9995, 0.5859], ["Ga", 0.6714, 0.3384, 0.5852], ["Ga", 0.8324, 0.6618, 0.5854], ["Ga", 0.8319, 0.1664, 0.5844], ["N", 0.1683, 0.6663, 0.5729], ["N", 0.3429, 0.0023, 0.572], ["N", 0.1656, 0.1634, 0.5756], ["N", 0.3315, 0.4951, 0.5719], ["N", 0.504, 0.8314, 0.572], ["N", 0.5023, 0.3337, 0.5713], ["N", 0.6681, 0.6682, 0.5721], ["N", 0.8382, 0.0007, 0.5741], ["N", 0.6696, 0.1711, 0.5717], ["N", 0.8365, 0.5012, 0.5713], ["N", 0.001, 0.8302, 0.5728], ["N", 0.0017, 0.3333, 0.5723], ["Ga", 0.1665, 0.6669, 0.5318], ["Ga", 0.3354, 0.0004, 0.5317], ["Ga", 0.1658, 0.1654, 0.5329], ["Ga", 0.3317, 0.4992, 0.5307], ["Ga", 0.5014, 0.8338, 0.5317], ["Ga", 0.5002, 0.3318, 0.5307], ["Ga", 0.6685, 0.669, 0.5311], ["Ga", 0.8344, 0.9997, 0.5326], ["Ga", 0.6665, 0.167, 0.5314], ["Ga", 0.8337, 0.5003, 0.5312], ["Ga", 0.0003, 0.8333, 0.532], ["Ga", 1.0, 0.3333, 0.5315], ["N", 0.0, 0.5, 0.5182], ["N", 0.1667, 0.8333, 0.5182], ["N", 0.0, 0.0, 0.5182], ["N", 0.1667, 0.3333, 0.5182], ["N", 0.3333, 0.6667, 0.5182], ["N", 0.3333, 0.1667, 0.5182], ["N", 0.5, 0.5, 0.5182], ["N", 0.6667, 0.8333, 0.5182], ["N", 0.5, 0.0, 0.5182], ["N", 0.6667, 0.3333, 0.5182], ["N", 0.8333, 0.6667, 0.5182], ["N", 0.8333, 0.1667, 0.5182], ["Ga", 0.0, 0.5, 0.4774], ["Ga", 0.1667, 0.8333, 0.4774], ["Ga", 0.0, 0.0, 0.4774], ["Ga", 0.1667, 0.3333, 0.4774], ["Ga", 0.3333, 0.6667, 0.4774], ["Ga", 0.3333, 0.1667, 0.4774], ["Ga", 0.5, 0.5, 0.4774], ["Ga", 0.6667, 0.8333, 0.4774], ["Ga", 0.5, 0.0, 0.4774], ["Ga", 0.6667, 0.3333, 0.4774], ["Ga", 0.8333, 0.6667, 0.4774], ["Ga", 0.8333, 0.1667, 0.4774], ["N", 0.1667, 0.6667, 0.464], ["N", 0.3333, 1.0, 0.464], ["N", 0.1667, 0.1667, 0.464], ["N", 0.3333, 0.5, 0.464], ["N", 0.5, 0.8333, 0.464], ["N", 0.5, 0.3333, 0.464], ["N", 0.6667, 0.6667, 0.464], ["N", 0.8333, 1.0, 0.464], ["N", 0.6667, 0.1667, 0.464], ["N", 0.8333, 0.5, 0.464], ["N", 0.0, 0.8333, 0.464], ["N", 1.0, 0.3333, 0.464], ["Ga", 0.1667, 0.6667, 0.4231], ["Ga", 0.3333, 1.0, 0.4231], ["Ga", 0.1667, 0.1667, 0.4231], ["Ga", 0.3333, 0.5, 0.4231], ["Ga", 0.5, 0.8333, 0.4231], ["Ga", 0.5, 0.3333, 0.4231], ["Ga", 0.6667, 0.6667, 0.4231], ["Ga", 0.8333, 1.0, 0.4231], ["Ga", 0.6667, 0.1667, 0.4231], ["Ga", 0.8333, 0.5, 0.4231], ["Ga", 0.0, 0.8333, 0.4231], ["Ga", 1.0, 0.3333, 0.4231], ["N", 0.0, 0.5, 0.4098], ["N", 0.1667, 0.8333, 0.4098], ["N", 0.0, 0.0, 0.4098], ["N", 0.1667, 0.3333, 0.4098], ["N", 0.3333, 0.6667, 0.4098], ["N", 0.3333, 0.1667, 0.4098], ["N", 0.5, 0.5, 0.4098], ["N", 0.6667, 0.8333, 0.4098], ["N", 0.5, 0.0, 0.4098], ["N", 0.6667, 0.3333, 0.4098], ["N", 0.8333, 0.6667, 0.4098], ["N", 0.8333, 0.1667, 0.4098], ["Ga", 0.0, 0.5, 0.3689], ["Ga", 0.1667, 0.8333, 0.3689], ["Ga", 0.0, 0.0, 0.3689], ["Ga", 0.1667, 0.3333, 0.3689], ["Ga", 0.3333, 0.6667, 0.3689], ["Ga", 0.3333, 0.1667, 0.3689], ["Ga", 0.5, 0.5, 0.3689], ["Ga", 0.6667, 0.8333, 0.3689], ["Ga", 0.5, 0.0, 0.3689], ["Ga", 0.6667, 0.3333, 0.3689], ["Ga", 0.8333, 0.6667, 0.3689], ["Ga", 0.8333, 0.1667, 0.3689], ["N", 0.1667, 0.6667, 0.3555], ["N", 0.3333, 1.0, 0.3555], ["N", 0.1667, 0.1667, 0.3555], ["N", 0.3333, 0.5, 0.3555], ["N", 0.5, 0.8333, 0.3555], ["N", 0.5, 0.3333, 0.3555], ["N", 0.6667, 0.6667, 0.3555], ["N", 0.8333, 1.0, 0.3555], ["N", 0.6667, 0.1667, 0.3555], ["N", 0.8333, 0.5, 0.3555], ["N", 0.0, 0.8333, 0.3555], ["N", 1.0, 0.3333, 0.3555], ["H", 0.3333, 1.0, 0.3342], ["H", 0.1667, 0.1667, 0.3342], ["H", 0.3333, 0.5, 0.3342], ["H", 0.5, 0.8333, 0.3342], ["H", 0.6667, 0.6667, 0.3342], ["H", 0.6667, 0.1667, 0.3342], ["H", 0.8333, 0.5, 0.3342], ["H", 0.0, 0.8333, 0.3342], ["H", 1.0, 0.3333, 0.3342], ["Ga", 0.9961, 0.4993, 0.0019], ["Ga", 0.1604, 0.8328, 0.0007], ["Ga", 0.9978, 0.999, 0.9991], ["Ga", 0.1626, 0.3345, 0.9991], ["Ga", 0.3354, 0.6755, 0.9994], ["Ga", 0.3293, 0.1638, 0.9992], ["Ga", 0.4951, 0.4983, 0.9989], ["Ga", 0.6667, 0.8334, 0.0014], ["Ga", 0.5024, 0.0018, 0.0008], ["Ga", 0.6645, 0.3347, 0.0013], ["Ga", 0.8303, 0.668, 0.9995], ["Ga", 0.8345, 0.1692, 0.9983], ["N", 0.1665, 0.6684, 0.0131], ["N", 0.3312, 0.9987, 0.013], ["N", 0.1659, 0.1674, 0.0124], ["N", 0.3305, 0.5049, 0.012], ["N", 0.4995, 0.8345, 0.0142], ["N", 0.4943, 0.3307, 0.0131], ["N", 0.6612, 0.663, 0.0134], ["N", 0.834, 0.0023, 0.013], ["N", 0.6683, 0.1691, 0.0132], ["N", 0.8304, 0.5005, 0.0143], ["N", 0.9968, 0.8339, 0.014], ["N", 0.9979, 0.3346, 0.0142], ["Ga", 0.1671, 0.667, 0.0541], ["Ga", 0.3331, 0.0001, 0.0539], ["Ga", 0.1666, 0.1667, 0.0534], ["Ga", 0.3329, 0.5009, 0.0533], ["Ga", 0.4997, 0.8331, 0.0544], ["Ga", 0.4989, 0.3329, 0.0539], ["Ga", 0.6659, 0.6656, 0.0539], ["Ga", 0.8342, 0.001, 0.0537], ["Ga", 0.6679, 0.1673, 0.0539], ["Ga", 0.8329, 0.5004, 0.0544], ["Ga", 0.9992, 0.8334, 0.0541], ["Ga", 0.9995, 0.333, 0.0541], ["N", 0.0, 0.5, 0.0676], ["N", 0.1667, 0.8333, 0.0676], ["N", 0.0, 0.0, 0.0676], ["N", 0.1667, 0.3333, 0.0676], ["N", 0.3333, 0.6667, 0.0676], ["N", 0.3333, 0.1667, 0.0676], ["N", 0.5, 0.5, 0.0676], ["N", 0.6667, 0.8333, 0.0676], ["N", 0.5, 0.0, 0.0676], ["N", 0.6667, 0.3333, 0.0676], ["N", 0.8333, 0.6667, 0.0676], ["N", 0.8333, 0.1667, 0.0676], ["Ga", 0.0, 0.5, 0.1084], ["Ga", 0.1667, 0.8333, 0.1084], ["Ga", 0.0, 0.0, 0.1084], ["Ga", 0.1667, 0.3333, 0.1084], ["Ga", 0.3333, 0.6667, 0.1084], ["Ga", 0.3333, 0.1667, 0.1084], ["Ga", 0.5, 0.5, 0.1084], ["Ga", 0.6667, 0.8333, 0.1084], ["Ga", 0.5, 0.0, 0.1084], ["Ga", 0.6667, 0.3333, 0.1084], ["Ga", 0.8333, 0.6667, 0.1084], ["Ga", 0.8333, 0.1667, 0.1084], ["N", 0.1667, 0.6667, 0.1218], ["N", 0.3333, 1.0, 0.1218], ["N", 0.1667, 0.1667, 0.1218], ["N", 0.3333, 0.5, 0.1218], ["N", 0.5, 0.8333, 0.1218], ["N", 0.5, 0.3333, 0.1218], ["N", 0.6667, 0.6667, 0.1218], ["N", 0.8333, 1.0, 0.1218], ["N", 0.6667, 0.1667, 0.1218], ["N", 0.8333, 0.5, 0.1218], ["N", 0.0, 0.8333, 0.1218], ["N", 1.0, 0.3333, 0.1218], ["Ga", 0.1667, 0.6667, 0.1627], ["Ga", 0.3333, 1.0, 0.1627], ["Ga", 0.1667, 0.1667, 0.1627], ["Ga", 0.3333, 0.5, 0.1627], ["Ga", 0.5, 0.8333, 0.1627], ["Ga", 0.5, 0.3333, 0.1627], ["Ga", 0.6667, 0.6667, 0.1627], ["Ga", 0.8333, 1.0, 0.1627], ["Ga", 0.6667, 0.1667, 0.1627], ["Ga", 0.8333, 0.5, 0.1627], ["Ga", 0.0, 0.8333, 0.1627], ["Ga", 1.0, 0.3333, 0.1627], ["N", 0.0, 0.5, 0.176], ["N", 0.1667, 0.8333, 0.176], ["N", 0.0, 0.0, 0.176], ["N", 0.1667, 0.3333, 0.176], ["N", 0.3333, 0.6667, 0.176], ["N", 0.3333, 0.1667, 0.176], ["N", 0.5, 0.5, 0.176], ["N", 0.6667, 0.8333, 0.176], ["N", 0.5, 0.0, 0.176], ["N", 0.6667, 0.3333, 0.176], ["N", 0.8333, 0.6667, 0.176], ["N", 0.8333, 0.1667, 0.176], ["Ga", 0.0, 0.5, 0.2169], ["Ga", 0.1667, 0.8333, 0.2169], ["Ga", 0.0, 0.0, 0.2169], ["Ga", 0.1667, 0.3333, 0.2169], ["Ga", 0.3333, 0.6667, 0.2169], ["Ga", 0.3333, 0.1667, 0.2169], ["Ga", 0.5, 0.5, 0.2169], ["Ga", 0.6667, 0.8333, 0.2169], ["Ga", 0.5, 0.0, 0.2169], ["Ga", 0.6667, 0.3333, 0.2169], ["Ga", 0.8333, 0.6667, 0.2169], ["Ga", 0.8333, 0.1667, 0.2169], ["N", 0.1667, 0.6667, 0.2303], ["N", 0.3333, 1.0, 0.2303], ["N", 0.1667, 0.1667, 0.2303], ["N", 0.3333, 0.5, 0.2303], ["N", 0.5, 0.8333, 0.2303], ["N", 0.5, 0.3333, 0.2303], ["N", 0.6667, 0.6667, 0.2303], ["N", 0.8333, 1.0, 0.2303], ["N", 0.6667, 0.1667, 0.2303], ["N", 0.8333, 0.5, 0.2303], ["N", 0.0, 0.8333, 0.2303], ["N", 1.0, 0.3333, 0.2303], ["H", 0.3333, 1.0, 0.2516], ["H", 0.1667, 0.1667, 0.2516], ["H", 0.3333, 0.5, 0.2516], ["H", 0.5, 0.8333, 0.2516], ["H", 0.6667, 0.6667, 0.2516], ["H", 0.6667, 0.1667, 0.2516], ["H", 0.8333, 0.5, 0.2516], ["H", 0.0, 0.8333, 0.2516], ["H", 1.0, 0.3333, 0.2516], ["O", 0.1184, 0.1409, 0.7767], ["Si", 0.6869, 0.0889, 0.6451], ["Ga", 0.5109, 0.2261, 0.6443], ["O", 0.025, 0.0996, 0.677], ["Ga", 0.4171, 0.4282, 0.7474], ["Ga", 0.1446, 0.664, 0.9456], ["O", 0.6909, 0.1045, 0.7508], ["O", 0.0174, 0.9167, 0.8322], ["O", 0.0006, 0.2015, 0.8227], ["Ga", 0.8232, 0.5103, 0.948], ["Si", 0.3388, 0.972, 0.7925], ["O", 0.1113, 0.6291, 0.9079], ["O", 0.0105, 0.1453, 0.9219], ["O", 0.2111, 0.8789, 0.6219], ["O", 0.5318, 0.2538, 0.8602], ["O", 0.9012, 0.1608, 0.717], ["O", 0.3152, 0.7439, 0.8621], ["O", 0.7367, 0.6669, 0.6738], ["O", 0.6528, 0.8306, 0.9644], ["Si", 0.9765, 0.9911, 0.9295], ["Ga", 0.1111, 0.9152, 0.8709], ["O", 0.5938, 0.6409, 0.9254], ["Si", 0.4449, 0.5019, 0.9302], ["Ga", 0.0618, 0.6306, 0.6766], ["O", 0.5421, 0.8485, 0.9198], ["O", 0.1801, 0.5743, 0.664], ["O", 0.973, 0.4744, 0.6236], ["O", 0.9857, 0.7428, 0.8796], ["Si", 0.6194, 0.9937, 0.7772], ["O", 0.4885, 0.5174, 0.8333], ["Si", 0.8857, 0.7673, 0.8171], ["O", 0.5135, 0.5177, 0.7067], ["O", 0.2704, 0.8565, 0.8173], ["O", 0.3305, 0.7287, 0.9586], ["Ga", 0.4965, 0.827, 0.8733], ["O", 0.3782, 0.4972, 0.6594], ["Si", 0.4431, 0.8808, 0.941], ["O", 0.0064, 0.3694, 0.9194], ["O", 0.8168, 0.8855, 0.9198], ["O", 0.2948, 0.0319, 0.8681], ["Ga", 0.8126, 0.79, 0.6435], ["O", 0.2085, 0.026, 0.667], ["O", 0.1431, 0.048, 0.7202], ["Si", 0.9645, 0.5962, 0.8904], ["Ga", 0.4976, 0.2786, 0.9418], ["O", 0.3987, 0.1256, 0.806], ["O", 0.5854, 0.9987, 0.6201], ["Ga", 0.0758, 0.0852, 0.8133], ["O", 0.9493, 0.2749, 0.7676], ["O", 0.7662, 0.0437, 0.6679], ["O", 0.5737, 0.0103, 0.8719], ["O", 0.2227, 0.2019, 0.8374], ["O", 0.1302, 0.5875, 0.8229], ["O", 0.9275, 0.6487, 0.8209], ["O", 0.3505, 0.9262, 0.9208], ["Si", 0.6898, 0.6293, 0.7073], ["Si", 0.8406, 0.2216, 0.741], ["O", 0.824, 0.6599, 0.9623], ["Si", 1.0, 0.2595, 0.9421], ["O", 0.9487, 0.5017, 0.8636], ["O", 0.8265, 0.5067, 0.9101], ["O", 0.4595, 0.3787, 0.9136], ["O", 0.4055, 0.2626, 0.7474], ["Ga", 0.8645, 0.2295, 0.807], ["Ga", 0.2277, 0.9767, 0.9385], ["O", 0.0238, 0.6036, 0.7133], ["O", 0.8655, 0.7979, 0.7849], ["O", 0.8552, 0.4768, 0.6749], ["Ga", 0.7053, 0.7519, 0.7655], ["Si", 0.4286, 0.4154, 0.6802], ["O", 0.8696, 0.3891, 0.8141], ["O", 0.8039, 0.6399, 0.6234], ["O", 0.3565, 0.6482, 0.6212], ["Ga", 0.3747, 0.1778, 0.8396], ["O", 0.137, 0.3296, 0.9622], ["Si", 0.2831, 0.7247, 0.8289], ["O", 0.4597, 0.9566, 0.777], ["Ga", 0.1383, 0.3186, 0.7699], ["Ga", 0.6043, 0.3859, 0.8883], ["O", 0.9907, 0.5236, 0.9634], ["Ga", 0.1798, 0.3465, 0.8362], ["Si", 0.2718, 0.5358, 0.6446], ["O", 0.3614, 0.1846, 0.6237], ["O", 0.546, 0.3882, 0.6647], ["Si", 0.9135, 0.1479, 0.6843], ["O", 0.5197, 0.0021, 0.9633], ["O", 0.3378, 0.1406, 0.9592], ["O", 0.8252, 0.3443, 0.726], ["O", 0.4049, 0.7164, 0.8121], ["O", 0.6102, 0.1578, 0.6616], ["O", 0.7458, 0.5279, 0.7184], ["O", 0.2451, 0.4195, 0.8006], ["Ga", 0.4289, 0.5725, 0.8031], ["O", 0.2481, 0.4115, 0.741], ["O", 0.7297, 0.7558, 0.7271], ["Si", 0.1681, 0.1095, 0.6902], ["O", 0.5331, 0.5744, 0.7713], ["O", 0.6326, 0.8601, 0.771], ["O", 0.7443, 0.7345, 0.8325], ["O", 0.1439, 0.3792, 0.6266], ["O", 0.4501, 0.4465, 0.9621], ["O", 0.6683, 0.355, 0.6229], ["Si", 0.6592, 0.803, 0.9321], ["Si", 0.6166, 0.6285, 0.853], ["O", 0.149, 0.8219, 0.9614], ["O", 0.7022, 0.0736, 0.805], ["O", 0.2217, 0.9505, 0.7699], ["O", 0.5807, 0.7276, 0.8715], ["O", 0.8426, 0.2007, 0.6243], ["O", 0.0169, 0.9835, 0.9616], ["O", 0.2961, 0.2706, 0.6878], ["O", 0.9688, 0.3029, 0.6697], ["O", 0.0978, 0.97, 0.9122], ["O", 0.2023, 0.4431, 0.866], ["O", 0.6628, 0.3547, 0.9626], ["Ga", 0.164, 0.4735, 0.8997], ["O", 0.7028, 0.8375, 0.6254], ["Si", 0.9676, 0.532, 0.83], ["Si", 0.9818, 0.3472, 0.6377], ["Ga", 0.739, 0.501, 0.6508], ["O", 0.9982, 0.9315, 0.6284], ["O", 0.6765, 0.5502, 0.8717], ["Si", 0.8616, 0.4857, 0.7107], ["Si", 0.1202, 0.9039, 0.6449], ["Ga", 0.2387, 0.1042, 0.7536], ["O", 0.8587, 0.1856, 0.9609], ["Ga", 0.4794, 0.0892, 0.8839], ["O", 0.0271, 0.76, 0.6615], ["O", 0.3193, 0.5246, 0.9212], ["O", 0.5666, 0.2257, 0.9117]]}, "definitions": "The barrier for holes is the channel's valence edge less the insulator's, and that for electrons is the insulator's conduction edge less the channel's. By our own rule, the glass's valence edge passes over one filled level for every 20 anions, which in oxides usually puts it 0.2 to 0.7 eV under the highest, and with nitrogen can put it further. Its conduction edge passes over up to as many empty levels that are spread over fewer than ten atoms.", "run_times": ["r²SCAN and HSE06 on the channel's crystal (4 atoms): 11 s on 16 vCPUs (Intel Xeon).", "melt, quench and vibrations of the glass with PET-MAD, 6 runs (121 atoms): 2,472 to 2,570 s each on 4 vCPUs (AMD EPYC).", "r²SCAN relaxation of the glass in the DFT code, 6 runs (121 atoms): 271 to 536 s each on 16 vCPUs (AMD EPYC, Intel Xeon).", "levels of the glass in the DFT code, once with HSE06 and twice with dielectric-dependent PBE0, 6 runs (121 atoms): 306 to 722 s each on 16 vCPUs (AMD EPYC).", "melt and quench of the insulator on the channel with PET-MAD, 10 runs (298 atoms): 1,031 to 2,038 s each on 16 vCPUs (AMD EPYC, Intel Xeon).", "r²SCAN relaxation of the stack in the DFT code, 10 runs (388 atoms): 245 to 901 s each on 16 vCPUs (AMD EPYC, Intel Xeon)."]}